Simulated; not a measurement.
{"title": "The resistivity that dilute Be adds to W", "method": "Plane-wave PAW DFT in our DFT code, at 570 eV with a Fermi–Dirac smearing of 0.1 eV. In a small cell of 64 sites, r²SCAN relaxed each defect from one or more shaken starts with no symmetry, and the lowest end was searched for lower electronic and magnetic states in each functional but LAK, which is run without spin, and only where r²SCAN finds no moment. A moment that gains under 0.01 eV is dropped. That form, and up to two within 0.2 eV of it, were then relaxed with their symmetry held in a large cell of 216 sites at the crystal's own lattice, which chose between them. The resistivity is that of a lone defect in the infinite metal, to all orders in the large cell's self-consistent potential (on 4×4×4 k-points), and is averaged over its equivalent sites and orientations. One at.% is one defect for each 100 of the crystal's atoms. PBEsol, RPBE and LAK take the same structure, scaled to their own volume of the crystal. It's the cold, dilute limit, with no phonons, clusters or Kondo effect, and with no spin–orbit coupling unless that is named.", "our tests": "In our r²SCAN tests on about ten symmetric defects in six good metals, a denser mesh or a smearing of 0.04 eV changed the resistivity by at most 2%, and a cell of half the size by at most 4% (or 5% for one very weak scatterer). On 28 impurities' places, about twice as many fresh starts of the same kinds found nothing lower by more than about 0.01 eV, but other kinds of start often did. The functionals' spread is no bound on the error. Where H, B, C, N, O, F, P, S, Cl or Ar stands for a host atom, it was also searched from farther off that site. That found a lower form or pair at about one site in five, as their records say. Other guests had that search only in a few roomy hosts. About 600 of the searched sites also had a wider search in VASP, which led to a still lower form or pair at about 4% of them, so some of the rest probably have one too.", "lab check": "This method passed its lab check on elemental metals. The main method differed from the measured residual resistivities of 67 solutes and vacancies, in 12 elemental metals, by 30% on average, where our limit for passing is 35%. The 6 vacancies were off by a factor of 1.6 on average (5 too high), and the 12 solutes in cobalt by a factor of 1.6 on average (11 too low). The worst was a magnetic solute, too low by a factor of 4.9 in r²SCAN, but within a quarter in three other functionals. The main method differed from 6 less certain values, among them Ru's only two, by a factor of 2.3 on average. We found no measurement for Rh, Ir or a compound.", "host": {"formula": "W", "structure": "bcc", "space group": "Im-3m (229)", "a, b and c in r²SCAN, Å": [3.169, 3.169, 3.169]}, "defects": [{"defect": "Be on the W site", "the added resistivity in the dilute limit, in µΩ·cm per at.%, as a mean over directions": {"r²SCAN": 8.92, "PBEsol": 7.25, "RPBE": 8.21, "LAK": 14.6}, "the methods' range, as % of their mean": 75, "that resistivity from the small cell, in r²SCAN": {"relaxed": 9.12, "with the host's atoms left on their sites": 9.04, "relaxed, with spin–orbit coupling": 12.6}, "the relaxed defect, in r²SCAN": {"nearest atoms' distances from it, Å (and those of their sites in the perfect crystal)": ["8 W at 2.74 (2.74)", "6 W at 3.12 (3.17)"], "largest move of a host atom, Å": 0.05, "swelling of the crystal at a fixed number of sites, Å³, from the stress": -4.8, "Bader charge, e": 1.04}, "search": {"starts": 1}, "doubts": ["Some of these results are doubtful; see the notes after them."], "notes_on_the_results": {"doubts": ["Spin–orbit coupling, which these values lack, raises the small cell's by 38%."]}}], "series": ["The resistivity of Be in place of an atom in conductors for wiring", "The resistivity of foreign atoms on the W site of W"], "structures, in r²SCAN": {"crystal": {"primitive vectors, Å": [[-1.5845, 1.5845, 1.5845], [1.5845, -1.5845, 1.5845], [1.5845, 1.5845, -1.5845]], "atoms, Å": ["W 0 0 0"], "supercell, in primitive vectors": [[6, 0, 0], [0, 6, 0], [0, 0, 6]]}, "Be on the W site": {"place in the crystal, Å": [0.0, 0.0, 0.0], "nearest atoms, from there": ["Be 0 0 0", "W 1.583 1.583 -1.583", "W -1.583 -1.583 1.583", "W 1.583 -1.583 1.583", "W -1.583 1.583 -1.583", "W -1.583 1.583 1.583", "W 1.583 1.583 1.583", "W 1.583 -1.583 -1.583", "W -1.583 -1.583 -1.583", "W 3.122 0 0", "W -3.122 0 0", "W 0 3.122 0", "W 0 0 3.122", "W 0 -3.122 0", "W 0 0 -3.122", "W 0 -3.166 3.166", "W 0 3.166 -3.166", "W -3.166 0 3.166", "W 3.166 3.166 0", "W 3.166 0 3.166", "W -3.166 3.166 0", "W 0 3.166 3.166", "W 0 -3.166 -3.166", "W 3.166 0 -3.166", "W 3.166 -3.166 0", "W -3.166 0 -3.166", "W -3.166 -3.166 0"]}}, "run_times": ["r²SCAN relaxation of the perfect crystal in our DFT code (1 atoms): 5 s on 8 vCPUs (AMD EPYC).", "r²SCAN relaxations from several starts, without symmetry, in our DFT code (64 atoms): 939 s on 16 vCPUs (Intel Xeon 6975P-C).", "r²SCAN search for lower electronic states in our DFT code (64 atoms): 699 s on 16 vCPUs (AMD EPYC).", "PBEsol stresses of the perfect crystal, for its volume, in our DFT code (1 atoms): 7 s on 8 vCPUs (AMD EPYC).", "PBEsol search for lower electronic states in our DFT code (64 atoms): 132 s on 16 vCPUs (AMD EPYC).", "RPBE stresses of the perfect crystal, for its volume, in our DFT code (1 atoms): 7 s on 8 vCPUs (AMD EPYC).", "RPBE search for lower electronic states in our DFT code (64 atoms): 273 s on 16 vCPUs (Intel Xeon Platinum 8488C).", "r²SCAN relaxation in our DFT code (216 atoms): 222 s on 16 vCPUs (Intel Xeon).", "r²SCAN residual resistivity in our DFT code, 3 runs (64 to 216 atoms): 73 to 648 s each on 16 vCPUs (Intel Xeon, Intel Xeon 6975P-C, Intel Xeon Platinum 8488C).", "PBEsol residual resistivity in our DFT code (216 atoms): 669 s on 16 vCPUs (AMD EPYC 9755).", "RPBE residual resistivity in our DFT code (216 atoms): 472 s on 16 vCPUs (Intel Xeon).", "LAK stresses of the perfect crystal, for its volume, in our DFT code (1 atoms): 7 s on 8 vCPUs (AMD EPYC).", "LAK residual resistivity in our DFT code, in which at least one calculation stopped for want of memory: 542 s on 16 vCPUs (Intel Xeon).", "LAK residual resistivity in our DFT code (216 atoms): 26 s on one H100.", "r²SCAN+SOC residual resistivity in our DFT code (64 atoms): 865 s on 16 vCPUs (Intel Xeon Platinum 8259CL).", "r²SCAN single point on the perfect supercell in our DFT code, 2 runs (64 to 216 atoms): 17 to 57 s each on 16 vCPUs (AMD EPYC).", "PBEsol single point on the perfect supercell in our DFT code (216 atoms): 54 s on 16 vCPUs (AMD EPYC).", "RPBE single point on the perfect supercell in our DFT code (216 atoms): 72 s on 16 vCPUs (AMD EPYC).", "r²SCAN stresses of the perfect crystal, for its volume, in our DFT code (1 atoms): 6 s on 8 vCPUs (AMD EPYC)."]}